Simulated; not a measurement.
{"title": "Electromigration barriers: the Al vacancy on Al2Ti(001)", "crystal": {"formula": "Al2Ti", "structure": "space group Cmmm", "space group": "Cmmm (65)", "r²SCAN conventional cell's edges in Å, and its angles": [3.914, 12.075, 3.991, 90.0, 90.0, 90.0]}, "face": "An ideal cut, bare and relaxed, with no search for a reconstruction or segregation. It has Al outermost. Of this plane's 2 ideal cuts it's the lowest in r²SCAN, at the exact composition. Those cuts are all between whole layers. A face with only part of its top layer wasn't among them, and can be lower.", "method": "Plane-wave PAW DFT, in a periodic slab of 75 atoms, 8.0 Å thick, with its lowest layers held, about 15 Å of vacuum and a dipole correction, at the perfect crystal's lattice at 0 K, with no spin–orbit coupling or zero-point energy. The learned potential PET-MAD proposed the starting structures, and gives none of the values. Structures and vibrations are r²SCAN's, without spin, with 0.25 eV of Gaussian smearing and k-points about 0.26 Å⁻¹ apart. Energies are single points on an interpolated mesh that is twice as fine, extrapolated from 0.15 eV of smearing to none, each with a search for lower electronic and magnetic states at 0.27 Å⁻¹. PBEsol and RPBE take those structures, scaled to their own volumes of the crystal. The smooth cutoff's middle is 360 eV in r²SCAN and 360 eV in the others. The vibrations of form 2 were run separately, in 2 minutes on an H100, and aren't among its listed runs.", "lab_check": "This method missed its lab check. The main method differed from 11 measured barriers of a metal's own adatom, on faces of Al, Cu, Ir, Rh and W, by 22% on average (9 too high), and gave no value for 1 more. Our limit for passing is 20%. Vacancies, formation energies and compounds' faces are unchecked.", "our_tests": "In r²SCAN, on pure metals, larger slabs moved 47 defects' easiest barriers on average by 5% of their mean size (0.29 eV at most, and 8 by over 10%), their formation energies by 10% (0.22 eV, and 22), and 39 activation energies by 4% (0.28 eV, and 7). Denser k-points moved barriers and activation energies by under 1% on average, and δD's prefactor by up to twofold. Compounds' faces weren't tested so. A search can miss a lower form or route. ", "about": "As this defect travels it carries 1 Al atom the other way. A migration barrier is the highest saddle of the lowest route found on which the defect advances without end, over the lowest form that has the same atoms, which needn't lie on that route. How much it carries depends on its number too, so the activation energy adds its formation energy, with atoms taken from or given to the bulk. That is an effective energy at 300 °C, with the chemical potentials that the bulk's single defects set at the exact composition. δD is its number per area in equilibrium, with its vibrations' entropy, times its diffusion coefficient and an atom's volume, on a terrace with no steps or thermal expansion. Neither δD nor the activation energy is given where it forms for under 0.15 eV in this slab, since a face with so cheap a defect wouldn't stay as it was cut. Rates are from classical harmonic transition-state theory, with the forms in equilibrium with each other, and are poor for barriers under about 0.15 eV. All methods use r²SCAN's vibrations of all the free atoms, in which any mode under 1.0 THz counts as that, but for a saddle's unstable one. Diffusion is that of a walk on the listed hops. A hop with no prefactor of its own takes that of r²SCAN's limiting one, and a form with no vibrations of its own takes the entropy of r²SCAN's lowest. The walk's count of parallel paths can be threefold off. The temperatures stand for a working chip, an accelerated test and the hottest step in making its wiring, at zero pressure. The current's force isn't calculated here. Lengths are in Å, volumes in Å³, charges in e and moments in μB. Bader charges are rough, and are left out where the program found their basins unstable.", "search": {"about": "The potential tried hops of near atoms of either element into an empty site, and of two in a chain where one alone fell back. The defect had to stay within about 5 Å across, with at most three further misplaced atoms or empty sites, and no deeper than 1.6 Å. That width left out its displaced neighbours. A second search, from another seed, went on from the first. It sought no saddle over 7 eV. r²SCAN screened the likely hops by single points, and refined the lowest routes by climbing-image elastic bands.", "on the potential": {"forms": 2, "elastic bands": 11}, "in r²SCAN": {"single points": 6, "relaxations": 2, "elastic bands": 2}}, "effective formation energy of its lowest form, eV": {"RPBE": 0.5}, "supercell": [[9.7843, -6.0374, 0.0], [9.7843, 6.0374, 0.0], [0.0, 0.0, 23.0]], "top layers of the clean face, in r²SCAN": {"Al": {"mean Bader charge": -0.24, "mean moment": 0.06}}, "forms, with energies over each method's lowest": [{"form": 1, "energy, eV": {"r²SCAN": 0.0, "PBEsol": 0.0, "RPBE": 0.0}, "in r²SCAN": {"parts": [{"part": "Al vacancy", "site's depth under the top": 0.1, "neighbours": {"Al": "1 at 2.65, 2 at 2.81, 2 at 2.87", "Ti": "2 at 2.72, 1 at 2.93"}, "neighbours in the perfect cell": {"Ti": "2 at 2.74, 1 at 2.88", "Al": "1 at 2.75, 2 at 2.79, 2 at 2.85"}, "neighbours' mean Bader charges": {"Al": -0.22, "Ti": 0.82}}], "structure": {"elements, in order": "Al20Ti10Al34Ti10", "positions": [[0.0, 0.0, 6.5], [13.698, -2.0833, 6.5], [11.7412, -3.954, 6.5], [1.9569, 0.0, 8.4957], [3.9137, 0.0, 6.5], [7.8275, 3.954, 6.5], [5.8706, 2.0833, 6.5], [5.8706, 0.0, 8.4957], [7.8275, 0.0, 6.5], [11.7412, 3.954, 6.5], [9.7843, 2.0833, 6.5], [9.7843, 0.0, 8.4957], [11.7412, 0.0, 6.5], [5.8706, -2.0833, 6.5], [13.698, 2.0833, 6.5], [13.698, 0.0, 8.4957], [15.6549, 0.0, 6.5], [9.7843, -2.0833, 6.5], [7.8275, -3.954, 6.5], [17.6118, 0.0, 8.4957], [3.9137, 1.8889, 8.4957], [11.7412, -1.8889, 8.4957], [7.8275, 1.8889, 8.4957], [15.6549, -1.8889, 8.4957], [11.7412, 1.8889, 8.4957], [9.7843, 4.1485, 8.4957], [15.6549, 1.8889, 8.4957], [3.9137, -1.8889, 8.4957], [9.7843, -4.1485, 8.4957], [7.8275, -1.8889, 8.4957], [-0.0011, -0.0069, 10.483], [13.6981, -2.0695, 10.5059], [11.7438, -3.9506, 10.4691], [1.9493, -0.0208, 12.4621], [0.0271, 0.0221, 14.5091], [11.7845, -4.0434, 14.3253], [3.9138, -0.0179, 10.4812], [7.8203, 3.9633, 10.4738], [5.868, 2.0868, 10.4691], [5.8781, -0.0207, 12.4621], [3.9137, 0.0054, 14.5181], [7.7685, 4.0658, 14.39], [5.8272, 1.994, 14.3251], [7.8285, -0.007, 10.483], [11.74, 3.9484, 10.4821], [9.782, 2.0875, 10.4796], [9.7837, 0.0156, 12.4841], [7.8004, 0.0222, 14.5091], [11.7316, 4.051, 14.376], [9.7458, 1.9993, 14.3786], [11.7552, 0.0015, 10.5032], [5.8718, -2.089, 10.4822], [13.6981, 2.0704, 10.4851], [13.698, -0.0285, 12.5946], [11.6931, 0.0668, 14.5568], [5.8801, -1.9863, 14.376], [13.698, 1.947, 14.4689], [15.6409, 0.0015, 10.5032], [9.7914, -2.074, 10.4738], [7.8298, -3.9499, 10.4797], [17.6124, 0.0155, 12.484], [15.703, 0.0667, 14.5566], [9.8433, -1.9715, 14.39], [7.8661, -4.0381, 14.3785], [3.9137, 1.8748, 12.422], [11.7496, -1.9039, 12.4913], [7.803, 1.9089, 12.4382], [15.6466, -1.904, 12.4913], [11.7355, 1.9138, 12.4728], [9.7532, 4.1374, 12.4803], [15.6605, 1.9138, 12.4729], [3.9137, -1.9139, 12.4804], [9.8089, -4.1285, 12.4381], [7.8585, -1.8999, 12.4804]]}}}, {"form": 2, "energy, eV": {"r²SCAN": 0.04, "PBEsol": 0.02, "RPBE": 0.05}, "in r²SCAN": {"parts": [{"part": "Al vacancy", "site's depth under the top": 0.0}], "its vibrations' entropy over form 1's, in k": 0.7, "its share of these defects at 300 °C": 0.29}}], "hops, with energies likewise": [{"hop": 1, "from form": 2, "to form": 1, "moves": ["Al goes 2.89 Å, from Al's site to Al's site"], "saddle, eV": {"r²SCAN": 0.4, "PBEsol": 0.38, "RPBE": 0.36}, "r²SCAN Vineyard prefactor from form 1, THz": 7.2}, {"hop": 2, "from form": 1, "to form": 1, "moves": ["Al goes 2.77 Å, from Al's site to Al's site"], "saddle, eV": {"r²SCAN": 0.75, "PBEsol": 0.7, "RPBE": 0.71}, "r²SCAN Vineyard prefactor from form 1, THz": 67.0}], "directions": {"along [100]": {"the hops in one period of r²SCAN's route, each in some orientation and sense": [1, 1], "limiting hop": {"r²SCAN": 1, "PBEsol": 1, "RPBE": 1}, "migration barrier, eV": {"r²SCAN": 0.4, "PBEsol": 0.38, "RPBE": 0.36, "spread": "0.04 eV, or 12% of their mean size"}, "activation energy, with its formation, eV": {"r²SCAN": 0.95, "PBEsol": 0.99, "RPBE": 0.86, "spread": "0.13 eV, or 14% of their mean size"}, "rates": {"r²SCAN unstable mode, i THz": 1.6, "r²SCAN Vineyard prefactor from form 1, in the fixed cell, THz": 7.2, "log10 of the passages over one such saddle each way, per second, over the number of defects in the lowest form": {"100 °C": {"r²SCAN": 7.4, "PBEsol": 7.7, "RPBE": 8.0, "spread": 0.6}, "300 °C": {"r²SCAN": 9.3, "PBEsol": 9.5, "RPBE": 9.7, "spread": 0.4}, "400 °C": {"r²SCAN": 9.8, "PBEsol": 10.0, "RPBE": 10.2, "spread": 0.4}}}, "log10 of the defect's own diffusion coefficient at 300 °C, in cm²/s": {"r²SCAN": -5.9, "PBEsol": -5.8, "RPBE": -5.5}, "log10 of δD, in cm³/s": {"100 °C": {"r²SCAN": -23.4, "PBEsol": -24.0, "RPBE": -22.2, "spread": 1.8}, "300 °C": {"r²SCAN": -18.9, "PBEsol": -19.3, "RPBE": -18.1, "spread": 1.2}, "400 °C": {"r²SCAN": -17.7, "PBEsol": -18.0, "RPBE": -17.0, "spread": 1.0}}, "limiting saddle, in r²SCAN": {"moving atoms": [{"element": "Al", "off the straight line": 0.43, "neighbours": {"Al": "1 at 2.57, 1 at 2.71, 1 at 2.88", "Ti": "1 at 2.75"}, "Bader charge": -0.07}], "structure": {"elements, in order": "Al20Ti10Al34Ti10", "positions": [[0.0, 0.0, 6.5], [13.698, -2.0833, 6.5], [11.7412, -3.954, 6.5], [1.9569, 0.0, 8.4957], [3.9137, 0.0, 6.5], [7.8275, 3.954, 6.5], [5.8706, 2.0833, 6.5], [5.8706, 0.0, 8.4957], [7.8275, 0.0, 6.5], [11.7412, 3.954, 6.5], [9.7843, 2.0833, 6.5], [9.7843, 0.0, 8.4957], [11.7412, 0.0, 6.5], [5.8706, -2.0833, 6.5], [13.698, 2.0833, 6.5], [13.698, 0.0, 8.4957], [15.6549, 0.0, 6.5], [9.7843, -2.0833, 6.5], [7.8275, -3.954, 6.5], [17.6118, 0.0, 8.4957], [3.9137, 1.8889, 8.4957], [11.7412, -1.8889, 8.4957], [7.8275, 1.8889, 8.4957], [15.6549, -1.8889, 8.4957], [11.7412, 1.8889, 8.4957], [9.7843, 4.1485, 8.4957], [15.6549, 1.8889, 8.4957], [3.9137, -1.8889, 8.4957], [9.7843, -4.1485, 8.4957], [7.8275, -1.8889, 8.4957], [-0.0223, -0.0047, 10.5039], [13.6986, -2.0861, 10.4795], [11.7403, -3.9515, 10.487], [1.9753, -0.0447, 12.3467], [13.6821, -1.9595, 14.349], [11.1855, -5.1509, 14.6738], [3.9324, 0.0052, 10.4858], [7.8274, 3.9504, 10.4903], [5.8554, 2.0846, 10.4857], [5.8636, 0.0069, 12.4965], [3.954, -0.0253, 14.5746], [7.7907, 4.0356, 14.4141], [5.8314, 2.0074, 14.3684], [7.8201, 0.0037, 10.4866], [11.7362, 3.9406, 10.4742], [9.7796, 2.0808, 10.4814], [9.7792, 0.0117, 12.483], [7.8676, -0.0099, 14.5257], [11.7361, 4.1115, 14.3781], [9.766, 2.0664, 14.3846], [11.744, 0.0121, 10.485], [5.8779, -2.0869, 10.4782], [13.7056, 2.0851, 10.4795], [13.7166, 0.0224, 12.488], [11.7124, -0.0061, 14.5409], [5.8909, -1.9878, 14.3854], [13.6999, 1.9929, 14.3697], [15.6716, 0.0089, 10.4961], [9.7836, -2.0807, 10.479], [7.8403, -3.9538, 10.4897], [17.6278, -0.0009, 12.5488], [15.683, 0.0013, 14.5753], [9.8338, -2.0633, 14.3552], [7.8898, -4.0831, 14.403], [3.8537, 1.8968, 12.5193], [11.743, -1.8738, 12.4467], [7.8095, 1.8933, 12.4648], [15.6428, -1.8965, 12.4462], [11.7324, 1.9, 12.4789], [9.7751, 4.13, 12.5075], [15.678, 1.9139, 12.4819], [3.9344, -1.9131, 12.4614], [9.8312, -4.1404, 12.51], [7.836, -1.8911, 12.4637]]}}}, "across [100]": {"the hops in one period of r²SCAN's route, each in some orientation and sense": [2, 1, 1], "limiting hop": {"r²SCAN": 2, "PBEsol": 2, "RPBE": 2}, "migration barrier, eV": {"r²SCAN": 0.75, "PBEsol": 0.7, "RPBE": 0.71, "spread": "0.05 eV, or 6% of their mean size"}, "activation energy, with its formation, eV": {"r²SCAN": 1.29, "PBEsol": 1.32, "RPBE": 1.21, "spread": "0.10 eV, or 8% of their mean size"}, "rates": {"r²SCAN unstable mode, i THz": 3.8, "r²SCAN Vineyard prefactor from form 1, in the fixed cell, THz": 67.0, "log10 of the passages over one such saddle each way, per second, over the number of defects in the lowest form": {"100 °C": {"r²SCAN": 3.7, "PBEsol": 4.3, "RPBE": 4.3, "spread": 0.6}, "300 °C": {"r²SCAN": 7.2, "PBEsol": 7.6, "RPBE": 7.6, "spread": 0.4}, "400 °C": {"r²SCAN": 8.2, "PBEsol": 8.6, "RPBE": 8.5, "spread": 0.4}}}, "log10 of the defect's own diffusion coefficient at 300 °C, in cm²/s": {"r²SCAN": -7.3, "PBEsol": -7.0, "RPBE": -7.0}, "log10 of δD, in cm³/s": {"100 °C": {"r²SCAN": -26.4, "PBEsol": -26.7, "RPBE": -25.3, "spread": 1.4}, "300 °C": {"r²SCAN": -20.3, "PBEsol": -20.5, "RPBE": -19.6, "spread": 0.9}, "400 °C": {"r²SCAN": -18.6, "PBEsol": -18.8, "RPBE": -18.0, "spread": 0.8}}, "limiting saddle, in r²SCAN": {"moving atoms": [{"element": "Al", "off the straight line": 0.18, "neighbours": {"Ti": "2 at 2.63", "Al": "2 at 3.02, 2 at 3.17"}, "Bader charge": -0.13, "moment": -0.37}], "structure": {"elements, in order": "Al20Ti10Al34Ti10", "positions": [[0.0, 0.0, 6.5], [13.698, -2.0833, 6.5], [11.7412, -3.954, 6.5], [1.9569, 0.0, 8.4957], [3.9137, 0.0, 6.5], [7.8275, 3.954, 6.5], [5.8706, 2.0833, 6.5], [5.8706, 0.0, 8.4957], [7.8275, 0.0, 6.5], [11.7412, 3.954, 6.5], [9.7843, 2.0833, 6.5], [9.7843, 0.0, 8.4957], [11.7412, 0.0, 6.5], [5.8706, -2.0833, 6.5], [13.698, 2.0833, 6.5], [13.698, 0.0, 8.4957], [15.6549, 0.0, 6.5], [9.7843, -2.0833, 6.5], [7.8275, -3.954, 6.5], [17.6118, 0.0, 8.4957], [3.9137, 1.8889, 8.4957], [11.7412, -1.8889, 8.4957], [7.8275, 1.8889, 8.4957], [15.6549, -1.8889, 8.4957], [11.7412, 1.8889, 8.4957], [9.7843, 4.1485, 8.4957], [15.6549, 1.8889, 8.4957], [3.9137, -1.8889, 8.4957], [9.7843, -4.1485, 8.4957], [7.8275, -1.8889, 8.4957], [0.009, -0.0009, 10.5025], [13.6981, -2.0731, 10.4737], [11.7411, -3.9643, 10.4736], [1.9548, -0.0029, 12.5447], [-0.0574, -0.0514, 14.5437], [12.7196, -3.0187, 14.5094], [3.9121, -0.0354, 10.4789], [7.8133, 3.9589, 10.4864], [5.8721, 2.0756, 10.4618], [5.8758, -0.0361, 12.4898], [3.8804, -0.0104, 14.5456], [7.7365, 4.0521, 14.3828], [5.7688, 1.9805, 14.3661], [7.8274, 0.0, 10.493], [11.7397, 3.9586, 10.4905], [9.7772, 2.098, 10.4885], [9.7791, 0.0361, 12.4897], [7.8275, 0.0, 14.5316], [11.7311, 4.0855, 14.4635], [9.7656, 1.9936, 14.3932], [11.7428, 0.0354, 10.4788], [5.8777, -2.098, 10.4885], [13.6996, 2.0788, 10.4904], [13.7001, 0.0029, 12.5447], [11.7746, 0.0104, 14.5456], [5.8893, -1.9936, 14.3932], [13.7081, 1.9519, 14.4635], [15.6459, 0.0009, 10.5025], [9.7828, -2.0756, 10.4618], [7.8416, -3.959, 10.4864], [17.6118, 0.0, 12.482], [15.7123, 0.0514, 14.5437], [9.886, -1.9804, 14.3661], [7.9184, -4.0521, 14.3828], [3.9267, 1.8443, 12.3756], [11.7282, -1.8443, 12.3755], [7.7828, 1.9073, 12.4812], [15.5832, -1.9262, 12.494], [11.7433, 1.9186, 12.4911], [9.7526, 4.1279, 12.4842], [15.6866, 1.9095, 12.4842], [3.9116, -1.9186, 12.4912], [9.856, -4.1112, 12.494], [7.8721, -1.9073, 12.4812]]}}}}, "for reference, copper's vacancy on (111), calculated alike": {"migration barrier, eV": {"r²SCAN": 0.74, "PBEsol": 0.75, "RPBE": 0.63}, "activation energy, with its formation, eV": {"r²SCAN": 1.61, "PBEsol": 1.68, "RPBE": 1.35}}, "doubts": ["Some of these results are doubtful; see the notes after them."], "notes_on_the_results": {"doubts": ["The search found other magnetic states, lower by up to 0.06 eV in r²SCAN. Their energies are used, but their structures weren't relaxed again. r²SCAN tends to overstate metals' magnetism.", "In r²SCAN the Al adatom on (001) forms for under 0.15 eV, so in equilibrium this face wouldn't stay as it was cut."]}, "run_times": ["r²SCAN relaxation of the crystal, and its stresses in each functional, in the DFT code (6 atoms): 134 s on 16 vCPUs (AMD EPYC).", "r²SCAN relaxation of the clean face in the DFT code (15 atoms): 10 s on 16 vCPUs (AMD EPYC).", "r²SCAN relaxation, 3 runs (74 to 75 atoms): 13 to 39 s each on 16 vCPUs (AMD EPYC, Intel Xeon).", "r²SCAN single point, with a search for lower electronic states, in the DFT code, 5 runs (74 to 75 atoms): 475 to 1,632 s each on 16 vCPUs (AMD EPYC, Intel Xeon).", "PBEsol single point, with a search for lower electronic states, in the DFT code, 5 runs (74 to 75 atoms): 78 to 356 s each on 16 vCPUs (AMD EPYC, Intel Xeon).", "RPBE single point, with a search for lower electronic states, in the DFT code, 5 runs (74 to 75 atoms): 107 to 895 s each on 16 vCPUs (AMD EPYC, Intel Xeon).", "r²SCAN vibrations in the DFT code (75 atoms): 971 s on 16 vCPUs (Intel Xeon).", "search for forms and paths on a learned potential, 2 runs (74 atoms): 117 to 188 s each on 16 vCPUs (AMD EPYC).", "r²SCAN single points on proposed structures in the DFT code (74 atoms): 87 s on 16 vCPUs (AMD EPYC).", "r²SCAN climbing-image elastic band in the DFT code, 2 runs (74 atoms): 378 to 478 s each on 16 vCPUs (Intel Xeon).", "r²SCAN vibrations, for some of the atoms, in the DFT code, 2 runs (74 atoms): 3,267 to 3,846 s each on 16 vCPUs (Intel Xeon).", "r²SCAN vibrations, for some of the atoms, in the DFT code, 5 runs (74 atoms): 53 to 69 s each on one H100.", "r²SCAN single points on proposed structures in the DFT code (74 atoms): 7 s on one H100."]}